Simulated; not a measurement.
{"formula": "Zn4MnTe5", "space_group": "Cm", "property": "band gap and magnetic moments under pressure", "method": {"name": "r²SCAN+rVV10, from cells of slightly less and more volume with the shape and atoms relaxed, at 0 K", "program": "dft", "known_error": "In our tests of r²SCAN on nine mostly stiff crystals without moments, the gap's dE/d ln V was on average 1.0 eV from the measured one and its dE/dP 7 meV per GPa, though a soft crystal's error per GPa can be many times that, and those tests say nothing of a magnet's slopes."}, "notes": ["The slopes leave out spin–orbit coupling, which can change them.", "The remaining notes are on the crystal's structure and ground state.", "Without a U, the gap in r²SCAN+rVV10 of a compound with moments on an open d shell can be several times too narrow.", "With spin–orbit coupling a gap in r²SCAN+rVV10 is usually too narrow, so it needn't be nearer the real one than the gap without.", "r²SCAN+rVV10 can choose the wrong magnetic order, or give one to a crystal that really has none."], "caution": "Some of these results are doubtful; see the notes after them.", "structure": {"cell": {"a": 14.362, "b": 4.313, "c": 10.618, "beta": 119.38}, "sites": [["Zn", "2a", 0, 0, 0], ["Zn", "2a", 0.1998, 0, 0.7959], ["Zn", "2a", 0.403, 0, 0.6063], ["Zn", "2a", 0.6041, 0, 0.4026], ["Mn", "2a", 0.802, 0, 0.2013], ["Te", "2a", 0.0065, 0, 0.2525], ["Te", "2a", 0.1969, 0, 0.0425], ["Te", "2a", 0.4003, 0, 0.8526], ["Te", "2a", 0.6002, 0, 0.6486], ["Te", "2a", 0.8039, 0, 0.458]], "relaxed_in": "r²SCAN+rVV10", "starting_structure": "a guess, made by putting other elements into another crystal's structure, and relaxing or resizing it with learned potentials"}, "values": {"gap_slope_with_pressure_meV_per_GPa": null, "gap_slope_with_log_volume_eV": null, "least_direct_gap_slope_with_log_volume_eV": null, "log_moment_slope_with_log_volume": 0.13, "hydrostatic_bulk_modulus_GPa": 50.1}, "ground_state": {"method": "r²SCAN+rVV10", "program": "dft", "energy_above_hull_meV_per_atom": 11, "band_gap_eV": 1.94, "band_gap_with_spin_orbit_eV": 1.73, "magnetic_order": "antiferromagnetic"}, "notes_on_the_results": {"notes": ["With 2% less and more volume (steps of 0.02 in ln V), and the shape and atoms relaxed, in the same magnetic order, the pressure changes by +1.05 and −0.96 GPa, which is a bulk modulus of 50.1 GPa. Each 1% of volume changes a by 0.33%, b by 0.35% and c by 0.33%, and the angles too.", "The r²SCAN+rVV10 gap changes by −35 meV when squeezed and by −63 meV when stretched. Those make no single slope. The squeezed side alone gives a dE/d ln V of 1.73 eV and the stretched side −3.14, and neither counts as a result.", "The least direct gap changes by +57 meV when squeezed and by −76 meV when stretched. Those make no single slope. The squeezed side alone gives a dE/d ln V of −2.86 eV and the stretched side −3.80, and neither counts as a result.", "The integral of the spin density's size, which is 0.49 μB per atom, changes by −0.26% when squeezed and by +0.25% when stretched, so d ln m/d ln V is 0.13.", "The remaining notes are on the crystal's structure and ground state.", "The ground state's band edges weren't searched for again with spin–orbit coupling, so its gap with that may be too wide."]}, "run_times": {"this_property": ["r²SCAN+rVV10 relaxation in a fixed cell, 9 runs (20 atoms, 80 k-points, spin-polarised): from 38 s (1 step) to 2.4 min (4 steps) on 16 vCPUs, summing to 15 min.", "r²SCAN+rVV10 single point with band energies, 3 runs (20 atoms, 80 k-points, spin-polarised): from 79 s to 94 s (both of those: bands at 64 k-points) on 16 vCPUs (AMD EPYC), summing to 4.4 min.", "Together these used 5.3 vCPU-hours."]}}